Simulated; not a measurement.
{"material": "amorphous Hf₆₈Si₃₂ oxynitride with 22% N", "nominal_atomic_percent": {"Hf": 24.27, "N": 14.15, "O": 50.16, "Si": 11.42}, "how_its_cells_were_made": "The learned potential PET-MAD-S 1.6 cooled 6 melts of about 99 atoms (starting temperature 4200 to 4500 K) at 92 to 98 K/ps, with its pressure corrected to DFT's, to 45% of their starting temperature, and then to 300 K in a few ps. VASP, in r²SCAN+rVV10 without spin, then relaxed each glass's atoms and volume at 0 K. Springs kept the hot anions from pairing. So fast a quench leaves more disorder than a real glass has, and the composition may really crystallise or unmix.", "cell": "Number 5 of 6. One cell's values scatter about the glass's.", "atoms_in_the_cell": {"Hf": 24, "N": 14, "O": 49, "Si": 11}, "structure": {"method": "A learned potential's quench, last relaxed in r²SCAN+rVV10 by our DFT code.", "cubic_cell_side_angstrom": 10.627, "positions_angstrom": {"Hf": [[1.46, 6.36, 0.85], [0.19, 10.0, 7.07], [4.78, 6.03, 1.77], [4.61, 2.86, 1.25], [4.06, 0.88, 3.77], [3.87, 8.88, 6.89], [6.54, 0.23, 10.19], [9.91, 1.95, 9.64], [2.47, 4.36, 3.4], [9.3, 9.22, 10.04], [7.72, 4.6, 7.92], [3.1, 1.18, 9.19], [5.87, 1.34, 7.04], [1.36, 0.67, 1.38], [9.99, 3.79, 2.47], [6.57, 7.17, 9.06], [4.58, 4.24, 7.78], [7.41, 9.36, 5.32], [10.6, 4.62, 5.9], [8.71, 1.0, 2.37], [7.57, 3.54, 0.25], [5.56, 6.6, 4.92], [3.84, 8.51, 10.5], [6.94, 8.65, 2.03]], "N": [[0.84, 4.68, 10.33], [8.26, 6.67, 7.9], [9.28, 2.5, 0.97], [3.1, 4.53, 1.2], [4.18, 3.05, 3.36], [5.87, 7.26, 3.04], [1.52, 2.09, 10.2], [8.31, 2.64, 3.49], [2.19, 0.01, 7.52], [2.32, 1.25, 4.8], [1.76, 8.05, 6.81], [3.1, 7.5, 1.59], [6.29, 3.15, 7.66], [10.61, 0.95, 3.04]], "O": [[5.72, 5.89, 7.54], [5.11, 0.41, 8.73], [1.78, 5.44, 5.25], [8.64, 7.65, 2.56], [2.82, 10.24, 10.37], [9.19, 8.84, 6.26], [6.36, 1.81, 1.01], [6.89, 5.12, 9.71], [1.3, 2.96, 1.98], [0.01, 8.48, 8.66], [10.13, 6.52, 5.83], [9.26, 4.94, 4.06], [3.87, 9.51, 3.46], [0.48, 3.52, 7.63], [4.27, 0.11, 5.96], [8.95, 3.71, 9.21], [8.61, 3.87, 6.13], [2.76, 4.67, 8.44], [7.58, 7.16, 5.33], [2.16, 7.37, 9.62], [3.75, 7.12, 5.78], [4.25, 2.72, 9.89], [7.37, 0.26, 6.45], [1.88, 7.84, 4.09], [5.46, 9.47, 0.73], [3.94, 5.68, 3.64], [0.6, 3.22, 4.45], [6.52, 4.5, 4.54], [7.33, 10.11, 3.46], [8.05, 10.15, 0.92], [0.57, 5.96, 8.02], [5.64, 8.58, 5.84], [5.18, 6.9, 10.62], [4.68, 8.32, 8.56], [8.82, 5.15, 1.3], [3.41, 1.17, 1.87], [10.31, 7.37, 0.55], [9.82, 0.21, 8.51], [7.83, 7.5, 0.24], [10.52, 0.86, 5.78], [4.36, 4.32, 5.77], [5.97, 4.36, 1.42], [10.4, 0.07, 0.28], [7.44, 9.26, 9.15], [7.84, 1.57, 9.58], [1.57, 9.52, 2.17], [5.6, 1.95, 5.03], [3.61, 2.2, 7.25], [0.85, 5.42, 2.51]], "Si": [[5.17, 3.48, 4.65], [1.19, 7.43, 8.3], [2.9, 1.01, 6.37], [2.14, 7.03, 5.45], [0.63, 1.5, 4.49], [8.1, 3.91, 4.54], [1.82, 3.54, 0.48], [1.18, 4.58, 8.67], [8.82, 7.21, 6.43], [8.93, 6.78, 1.25], [2.67, 8.6, 2.86]]}}, "density": {"method": "The volume that VASP's r²SCAN+rVV10 gave after the learned potential's quench.", "known_error": "It was 4% from the measured density (root mean square) in 45 oxide glasses and dense films.", "g_per_cm3": 7.71}, "thermal_conductivity": {"method": "Calculated by the harmonic theory of Allen and Feldman, in r²SCAN+rVV10 without spin, by our plane-wave PAW DFT code. That relaxed the cell's atoms again at its volume, to 0.003 eV/Å, and found its force constants by perturbation theory, at 500 eV and Γ. They were interpolated to 4×4×4 wavevectors, with the long-ranged forces of the Born charges. A mode's diffusivity sums its couplings to the others by the heat flux, and we gave that sum's delta function a Gaussian's standard deviation of 1.3 meV, which is four spacings of the lower half of the modes. The modes have Bose–Einstein statistics, and the structure is frozen at every temperature. Anharmonicity, the long free paths of sound waves, any electrons' heat and a film's interfaces are left out.", "known_error": "It usually reads low, and it failed its check on films. For about 55 bulk oxide glasses at room temperature, it gave a median 0.8 of the measured value, and 0.65 to 1.1 for eight in ten. About a quarter of those were measured as diffusivities, which we multiplied by our own heat capacities. For 19 oxide and nitride films the median was 0.8 too, but that range was 0.5 to 1.6, and it predicted the changes between one laboratory's films no better than assuming none. In–Zn and In–Ga–Zn oxides read 0.45 to 0.75, and no oxide of Hf or Zr could be checked. Other temperatures are nearly unchecked, and the cold values can be much lower still, as Si₃N₄'s was at 100 K.", "at_300_k_w_per_m_k": 0.693, "along_x_y_and_z_at_300_k_w_per_m_k": [0.704, 0.71, 0.666], "by_temperature_w_per_m_k": {"100 K": 0.343, "150 K": 0.469, "200 K": 0.566, "250 K": 0.639, "300 K": 0.693, "400 K": 0.765, "500 K": 0.807, "600 K": 0.833}}, "dielectric_response": {"method": "Perturbation theory in r²SCAN+rVV10 by our DFT code, on a shifted 2×2×2 mesh, with the ions' part from the harmonic modes at Γ. One soft mode can dominate that part in a cell.", "known_error": "These weren't themselves checked against measurements. In 356 oxide cells both constants were a median 2% above those of a method in VASP, whose static constant erred by about 25% against measured oxides. That one was 1.6 to 1.8 times too high for five of nine films with much La or Zr, and only 0.4 to 0.6 of the four highest measured constants, those of Nb₂O₅, SrTa₂O₆, LaLuO₃ and a bismuth borate.", "electronic_dielectric_constant": 4.34, "static_dielectric_constant": 18.3, "mean_born_charges_e": {"Hf": 4.86, "N": -2.77, "O": -2.36, "Si": 3.42}}, "run_times": ["r²SCAN+rVV10 relaxation, perturbation theory with a field and Allen–Feldman sums in our DFT code (98 atoms): 719 s on 16 vCPUs (AMD EPYC)."]}